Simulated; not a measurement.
{"film": "Ir", "face": "Ir(111)", "precursor": "IrF6", "co_reactants": ["HI", "H2"], "about": "A calculated cycle of thermal atomic layer deposition (ALD), in growth on one face of the film itself, so it says nothing of nucleation on another material. Its values are calculated, and use a measurement only where they say so. The precursor and the process may never have been tried, and volatility wasn't calculated. * marks an adsorbed species, (g) a gas and (s) a solid. Formulas show which atoms are joined, and no multiple bonds.", "caveat": "In rev-vdW-DF2's tests of this slab with Cl, CO and an adatom, a finer k-mesh than the energies' moved an energy of adsorption by up to 0.02 eV (1.0%), a wider cell (where the site was the same) by 0.05 eV (2.3%), and more held layers by 0.06 eV (2.9%), where the percentages are of those energies' mean size.", "series": ["Thermal ALD on Ir(111) with HI and then H2, in which the metal's precursor changes", "Thermal ALD on Ir(111) from IrF6, in which the co-reactant changes", "Thermal ALD from IrF6 and HI and then H2, in which the film or its face changes"], "conditions": "IrF6 at 10 Pa for 2 s, then HI at 100 Pa for 10 s, then H2 at 100 Pa for 10 s, each followed by 5 s in vacuum.", "method": {"slab": "The slab was cut from the crystal at rev-vdW-DF2's lattice (a = 3.859 Å), and is 11.1 Å thick, with its lowest 67% of atoms held.", "dft": "Plane-wave PAW DFT in our DFT code. Each adsorbed fragment and each step was calculated alone on a slab about 11 to 14 Å wide. Learned potentials proposed poses and paths, and rev-vdW-DF2 gave the structures and the adsorbates' harmonic vibrations. r²SCAN+rVV10, optB88-vdW and RPBE are single points on those. optB88-vdW is close kin to rev-vdW-DF2, so their agreement shows little. RPBE has no dispersion, and can leave a molecule unbound on those structures, which acts as a false barrier to its landing, so its kinetics means little for bulky precursors.", "network": "The steps were listed by rule: the loss of each ligand, the scissions of small fragments, chosen transfers of H and of ligands, and the ways to volatile products. A step outside that list may be faster. A metal complex or silane that any of our cycles doses is taken only in the pose in which it lands, even where a step makes it on the face. Some have a form that is lower by 0.2 to about 2 eV, so such a step can be far too slow.", "rates": "Harmonic transition-state theory, on the adsorbates' own modes less a saddle's lowest, with those under 50 cm⁻¹ raised to that, and ideal gases with their full entropy. There's no tunnelling, and equivalent paths count once. Diffusion and a molecule's landing in its adsorbed state are assumed to have no barrier. An atom joins or leaves a solid, with no barrier, as a bare adatom. On a flat face a lone one usually lies well above the solid, so the last ligand may leave more easily at a real step or island. A metal atom can also do so with one of the face's O, as at a kink, and in a further run with one halogen. Either can give etching, which may or may not be real. Where DFT's layers of a compound film's own elements, or of Al or Zn, gather into islands, atoms also pass straight between those and the solids, which can speed etching as well as growth, though a step's values are a lone adatom's. Other atoms first have to leave theirs.", "simulation": "Our own mean-field rate equations, with 15 sites a nm² and nothing fitted to measurements, ran from the clean face for up to 100 cycles. Residues can go on building up for thousands, so even a growth that isn't marked as still changing may later fall, or stop. By-products never return, one with a metal, Si or B but no C or H leaves no faster than its vapour pressure in that functional allows (where it isn't also a reactant, and the calculated solids and 100 Pa of O2 can make it up; RPBE's is often many powers of ten above the others', and can give false etching), and the face keeps its structure. In a cycle, residues stay on top and block the face, and a solid that their chemical potentials favour is only noted. The precursor was also run by itself, on the steps that all its cycles on this face share, and once more with its metal's carbides, nitrides, oxides and phosphides free to grow and one atomic layer of the film within reach. Any carbon of its own can also become graphite, with no barrier, in a third such run, and in no other. In those three its own O, and its N except on a nitride, are crowded as its other fragments are. No other solid has a surface of its own, so the model can miss the growth of an oxide that ends a real window. The cycles ended sooner only where they repeated exactly, or were very slow to integrate. Any others are marked as still changing if their deposit varied by over 5% plus 0.005 atoms a nm² in the last 30, unless they swing. A swing's mean can depend on the time steps. Bare foreign adatoms that are under 1e-20 a site name no solid, unless the face also holds islands of them, or bare carbon chains.", "crowding": "A fragment's binding weakens as in DFT's layers of it, or of one with the same two or more atoms other than H, and steeply beyond the densest, which a small cell can make too sharp for a large ligand. Any other, and NH3, is raised by the layer's spreading pressure times its van der Waals footprint, and if it's volatile by at most its binding. Any attraction in DFT's layers is left out, unless single atoms gather into islands. A gas with a calculated vapour pressure counts as volatile above 1e-4 Pa, a sharp switch that can itself start or stop the growth. Only this cycle's own layers lend their curves, so another cycle on this face may crowd the same fragment differently. A molecule that may lie on top of the layer takes almost no room, so one that evaporates slowly can pile up past a layer. A metal complex's saddle is raised as its reactants are, and any other by the mean of its two sides. There are no hydrogen bonds between unlike species, so NH3 and H2O are hindered too much. In 5678 of our rev-vdW-DF2 calculations of a fragment or a saddle in a layer of another, made after this rule was chosen, the mean rise was 0.52 eV, and 0.80 eV by this rule, whose mean error was 0.50 eV (77% of the rises' mean size). 40% of those layers were of O, CO, Cl or F, and 75% on pure metals. A full layer can jam, since a step's products need their whole size in it, which can give a false lack of growth. Growth can be very sensitive to those sizes: making one residue 7% smaller cut one cycle's a hundredfold, and giving fragments that differ only in H their own sizes, in place of one, moved some onsets by over 200 K, in several functionals alike. The model also assumes that H crowds only H, that bare metal atoms crowd only each other, that a co-reactant's own O, N, halogen, Si, B, Al or Zn species crowd only each other (but for O beside a halide or oxide precursor), and that all the rest crowd each other. In DFT's layers those groups do crowd each other. The assumption stands in for a real layer's defects and for reactions on top of it, so the groups' amounts can add up to more than a real face holds. One further run has a single group."}, "checks_against_measurements": ["This model missed our pass mark against published processes (70% of each outcome right, and temperatures within 50 K, better than guessing their median and 75% in order). So did an earlier version, whose cases guided its changes. It ran at its own doses, on flat faces, and is fitted to no case, but wasn't built blind to any. Growth counted, self-limited or not, at any temperature that the paper tried, unless one foreign solid stayed favoured. The figures are rev-vdW-DF2's. Its new cases are too few for a pass. Of 6 processes that grew the metal, it grew it in 3, but all of those are just old cases with one more dose. In 6 that grew an oxide or a nitride, it grew no metal, but nothing else either. For 7 precursors, its temperatures of decomposition were a mean 219 K from the published ones (42% of the absolute temperature; +162 K with its sign), or 120 K (23%; +40 K) if their carbon can become graphite, against 85 K for guessing their median. Many of the published ones are only upper bounds, and one is disputed. On the old cases, which are no test of the changes, it grew the metal in 19 of the 24 that did (RPBE in 4, and rev-vdW-DF2 in 2 if every adsorbate crowds every other), and wrongly in 3 of the 11 that didn't. It was off by 78 K (16%; +58 K) in 18 lowest reported temperatures of growth, against 47 K for guessing, and by 267 K (50%; +255 K) in 8 of decomposition, or 126 K (24%; +37 K) with graphite, against 86 K. Temperatures outside 50 to 650 °C count as those ends, and without graphite 9 of the 15 precursors didn't decompose below 650 °C. Most of the processes that grew the metal burn the ligands of Ru, Rh or Ir, and none confirms the model's growth from a chloride, or of a silicide or an aluminide.", "Against the tabulated enthalpies of 26 whole reactions of 12 precursors (halides, carbonyls and RuO₄), for each molecule of precursor, the mean absolute error was 1.57 eV (47% of the mean size) in rev-vdW-DF2, 1.59 (47%) in r²SCAN+rVV10, 1.94 (57%) in optB88-vdW and 1.76 (52%) in RPBE. Every one was too far uphill in every method, so the methods' spread doesn't show this error. VASP repeated three of them in all but RPBE, and was a further 0.05 to 0.36 eV uphill (2% to 13% of the error). In rev-vdW-DF2, 93 differences between them of over 0.3 eV (5.1 on average) were 15% off, and 95% had the right sign. So rev-vdW-DF2 missed our pass mark (0.5 eV and 15%). For 3 that burn two precursors' ligands, the mean absolute error was 5.53 eV (8.9% of the mean size) in rev-vdW-DF2, 4.46 (7.1%) in r²SCAN+rVV10, 5.67 (9.1%) in optB88-vdW and 4.88 (7.8%) in RPBE. So rev-vdW-DF2 missed our pass mark (the same).", "Against 15 barriers of small molecules on Ru, Rh, Ir and NiAl, derived from measurements (three are those of functionals that match molecular beams, one of them RPBE), the mean absolute error was 0.41 eV (46% of the mean size) in rev-vdW-DF2, 0.50 (55%) in r²SCAN+rVV10, 0.35 (39%) in optB88-vdW and 0.16 (18%) in RPBE. On average rev-vdW-DF2 put the 7 from the gas 0.56 eV (77%) too low, the 5 splittings on the surface 0.29 eV (31%) too low and the 3 recombinations 0.28 eV (22%) too high. In rev-vdW-DF2, 29 differences between them of over 0.2 eV (0.87 on average) were 58% off, and 86% had the right sign. So rev-vdW-DF2 missed our pass mark (0.2 eV and 25%, with differences under 50% off and 85% right in sign). RPBE met it. Trends between faces are barely tested. No measured case had a halogen, a precursor or a large ligand, or was on Mo or a silicide.", "Against 9 binding energies of H, O and small molecules on Ru, Rh and Ir, derived from measurements, the mean absolute error was 0.33 eV (29% of the mean size) in rev-vdW-DF2, 0.49 (43%) in r²SCAN+rVV10, 0.33 (29%) in optB88-vdW and 0.29 (25%) in RPBE. In rev-vdW-DF2, all of them were too strong. RPBE's error is mostly that of NH₃ and two alkanes, which it binds too weakly or not at all. In rev-vdW-DF2, 7 differences between them of over 0.2 eV (0.61 on average) were 25% off, and 100% had the right sign. So rev-vdW-DF2 missed our pass mark (0.2 eV and 25%, with differences under 50% off and 85% right in sign). Trends between faces are barely tested. No measured case had a halogen, a precursor or a large ligand, or was on Mo or a compound."], "this_network": {"fragments": 18, "steps": {"with a saddle": 14, "with no saddle on their lowest proposed path": 1, "dropped, since a fragment of theirs falls apart by itself": 4}, "layers": 3}, "how_steps_are_given": "Each functional's list is the reaction energy and the barrier (electronic, in eV), and log10 of the rate constant per second at 200, 300 and 400 °C. All are for the bare face, and count from reactants that lie apart, so crowding changes them. A rate is the constant times each reactant's coverage, and a landing's is for one site at its dose's pressure. The bonds and the prefactor are rev-vdW-DF2's, and the prefactor goes with the electronic barrier at 300 °C. The lists of fastest steps rank only scissions, chosen transfers and desorption, and not additions or most other reverse steps, which may be faster.", "cycle": {"simulation": "rev-vdW-DF2's at 500 °C", "outcome": "self-limited growth", "its last cycle's balance for each Ir atom, to two figures, without traces but with side reactions, which an endless supply of gas can make huge": "32 IrF6(g) + 2.6e+06 HI(g) → Ir(s) + 0.048 IrF5(g) + 31 IrF4(g) + 1.3e+06 H2(g) + 1.3e+06 I2(g) + 68 HF(g) + 3000 I(g)", "doubt": "For its gases to leave at 500 °C, the model's crowding has to weaken their binding: I2's by at least 1.4 eV. On a real face they may stay, or react in another way.", "route": "One closed route along that cycle's net flows, for one unit of Ir. Others run beside it, so its net reaction needn't be the balance. On balance this route takes up no HI.", "net": {"reaction": "IrF6(g) + 3 H2(g) → Ir(s) + 6 HF(g)", "electronic energy, and free energy at 200, 300 and 400 °C with each gas at 1 bar, in eV": {"rev-vdW-DF2": [-5.99, -7.2, -7.52, -7.85], "r²SCAN+rVV10": [-5.9, -7.11, -7.44, -7.76], "optB88-vdW": [-5.59, -6.8, -7.13, -7.45], "RPBE": [-5.96, -7.17, -7.5, -7.82]}, "agreement": "The functionals agree on the sign at 300 °C, where they differ by up to 0.39 eV, or 5% of its mean size.", "by_other_methods": {"about": "Enthalpy at 298 K, partly from measurement. The gases and the solid's free atoms are in each method, in Gaussians, with rev-vdW-DF2's vibrations. The atoms condense by their elements' measured enthalpies of sublimation (CRC Handbook, 2000), and a compound forms from its elements in rev-vdW-DF2. It has no spin–orbit coupling, whose lowering of a heavy atom would put deposition further downhill. No rate or simulation uses it. Against the tabulated enthalpies of 12 reductions of gaseous halides and oxides by H₂, the mean absolute error was 0.46 eV (20% of the mean size) in ωB97M-V, 0.55 (23%) in ωB97M(2) and 0.35 (15%) in CCSD(T). So ωB97M-V missed our pass mark (0.5 eV and 15%). On the 26 reactions by which the slabs' methods were checked, the mean absolute error was 0.72 eV (21% of the mean size) in ωB97M-V, 0.85 (25%) in ωB97M(2) and 0.32 (9.4%) in CCSD(T). On the 3 that burn ligands, the mean absolute error was 1.68 eV (2.7% of the mean size) in ωB97M-V, 1.68 (2.7%) in ωB97M(2) and 0.32 (2.1%) in CCSD(T) (on the 1 that gave a value). No scored case had Rh or Ir.", "enthalpy_at_25_°C_eV": {"CCSD(T)": -7.9, "ωB97M-V": -7.48, "ωB97M(2)": -7.06}}}, "doses": [{"dose": "IrF6", "sum": "IrF6(g) → Ir(s) + 6 F*", "steps": [{"step": "IrF6(g) → IrF6*", "rev-vdW-DF2": [-2.34, 0.0, 3.7, 3.6, 3.6], "r²SCAN+rVV10": [-2.91, 0.0, 3.7, 3.6, 3.6], "optB88-vdW": [-2.52, 0.0, 3.7, 3.6, 3.6], "RPBE": [-1.21, 0.0, 3.7, 3.6, 3.6]}, {"step": "IrF6* → IrF5* + F*", "rev-vdW-DF2": [-0.72, 0.17, 10.6, 10.9, 11.2], "r²SCAN+rVV10": [-0.82, 0.16, 10.8, 11.1, 11.3], "optB88-vdW": [-0.66, 0.18, 10.5, 10.8, 11.1], "RPBE": [-0.29, 0.47, 7.4, 8.3, 8.9], "bonds_at_the_saddle": "Ir–F 2.58 Å", "log10_prefactor": 12.4}, {"step": "IrF5* → IrF4* + F*", "note": "In DFT further bonds parted beyond its top.", "rev-vdW-DF2": [-0.33, 0.43, 8.4, 9.2, 9.8], "r²SCAN+rVV10": [-0.21, 0.5, 7.7, 8.6, 9.3], "optB88-vdW": [-0.36, 0.43, 8.4, 9.2, 9.8], "RPBE": [-0.42, 0.43, 8.4, 9.2, 9.8], "bonds_at_the_saddle": "Ir–F 2.54 Å", "log10_prefactor": 13.0}, {"step": "IrF4* → IrF3* + F*", "rev-vdW-DF2": [-0.56, 0.3, 9.2, 9.8, 10.1], "r²SCAN+rVV10": [-0.58, 0.27, 9.5, 10.0, 10.4], "optB88-vdW": [-0.51, 0.33, 8.9, 9.5, 9.9], "RPBE": [-0.63, 0.32, 8.9, 9.5, 9.9], "bonds_at_the_saddle": "Ir–F 2.14 Å", "log10_prefactor": 12.4}, {"step": "IrF3* → IrF2* + F*", "rev-vdW-DF2": [0.24, 0.56, 7.6, 8.6, 9.3], "r²SCAN+rVV10": [0.44, 0.71, 5.9, 7.2, 8.2], "optB88-vdW": [0.26, 0.57, 7.5, 8.5, 9.3], "RPBE": [0.02, 0.43, 9.0, 9.8, 10.3], "bonds_at_the_saddle": "Ir–F 2.69 Å", "log10_prefactor": 13.5}, {"step": "IrF2* → IrF* + F*", "rev-vdW-DF2": [-0.33, 0.14, 10.7, 10.9, 11.1], "r²SCAN+rVV10": [-0.38, 0.14, 10.7, 11.0, 11.2], "optB88-vdW": [-0.32, 0.13, 10.8, 11.0, 11.2], "RPBE": [-0.25, 0.22, 9.9, 10.3, 10.6], "bonds_at_the_saddle": "Ir–F 2.04 Å", "log10_prefactor": 12.2}, {"step": "IrF* → Ir* + F*", "rev-vdW-DF2": [1.38, 1.38, -1.9, 0.6, 2.4], "r²SCAN+rVV10": [1.44, 1.44, -2.5, 0.1, 2.0], "optB88-vdW": [1.34, 1.34, -1.3, 1.3, 2.9], "RPBE": [1.51, 1.51, -3.3, -0.6, 1.4], "bonds_at_the_saddle": "Ir–F 2.14 Å", "log10_prefactor": 12.8}, {"step": "Ir* → Ir(s)", "reaction_energy_eV": {"rev-vdW-DF2": -1.83, "r²SCAN+rVV10": -1.93, "optB88-vdW": -1.73, "RPBE": -1.72}}]}, {"dose": "HI", "sum": "6 HI(g) + 6 F* → 6 HF(g) + 6 I*", "steps": [{"step": "HI(g) → HI*", "times": "6", "rev-vdW-DF2": [-0.71, 0.0, 4.9, 4.8, 4.8], "r²SCAN+rVV10": [-0.86, 0.0, 4.9, 4.8, 4.8], "optB88-vdW": [-0.7, 0.0, 4.9, 4.8, 4.8], "RPBE": [-0.08, 0.0, 3.7, 3.7, 3.8]}, {"step": "HI* → H* + I*, with no saddle by assumption", "times": "6", "note": "Many starts of HI* fell apart as they relaxed on the learned potential PET-MAD, so the simulation lets it split and rejoin with no saddle, beside any path that has one. DFT didn't test that.", "reaction_energy_eV": {"rev-vdW-DF2": -1.79, "r²SCAN+rVV10": -2.01, "optB88-vdW": -1.71, "RPBE": -1.63}}, {"step": "F* + H* → HF*", "times": "6", "rev-vdW-DF2": [0.08, 0.58, 7.2, 8.2, 8.9], "r²SCAN+rVV10": [0.24, 0.68, 6.2, 7.3, 8.1], "optB88-vdW": [0.11, 0.63, 6.7, 7.8, 8.5], "RPBE": [-0.15, 0.62, 6.9, 7.9, 8.6], "bonds_at_the_saddle": "F–H 1.31 Å", "log10_prefactor": 13.3}, {"step": "HF* → HF(g)", "times": "6", "rev-vdW-DF2": [0.17, 0.17, 11.9, 12.1, 12.2], "r²SCAN+rVV10": [0.22, 0.22, 11.3, 11.6, 11.7], "optB88-vdW": [0.19, 0.19, 11.7, 11.9, 12.0], "RPBE": [0.03, 0.03, 13.0, 13.1, 13.1], "log10_prefactor": 13.5}]}, {"dose": "H2", "sum": "3 H2(g) + 6 I* → 6 HI(g)", "steps": [{"step": "H2(g) → H2*", "times": "3", "rev-vdW-DF2": [-0.05, 0.0, 5.8, 5.7, 5.7], "r²SCAN+rVV10": [-0.06, 0.0, 5.8, 5.7, 5.7], "optB88-vdW": [-0.06, 0.0, 5.8, 5.7, 5.7], "RPBE": [0.02, 0.02, 5.8, 5.7, 5.7]}, {"step": "H2* → 2 H*", "times": "3", "rev-vdW-DF2": [-0.96, 0.06, 10.7, 10.8, 10.9], "r²SCAN+rVV10": [-1.18, 0.0, 11.3, 11.3, 11.3], "optB88-vdW": [-0.88, 0.07, 10.6, 10.7, 10.8], "RPBE": [-0.77, 0.16, 9.6, 9.9, 10.1], "bonds_at_the_saddle": "H–H 0.76 Å", "log10_prefactor": 11.3}, {"step": "H* + I* → HI*, with no saddle by assumption", "times": "6", "note": "Many starts of HI* fell apart as they relaxed on the learned potential PET-MAD, so the simulation lets it split and rejoin with no saddle, beside any path that has one. DFT didn't test that.", "reaction_energy_eV": {"rev-vdW-DF2": 1.79, "r²SCAN+rVV10": 2.01, "optB88-vdW": 1.71, "RPBE": 1.63}}, {"step": "HI* → HI(g)", "times": "6", "rev-vdW-DF2": [0.71, 0.71, 7.5, 8.7, 9.5], "r²SCAN+rVV10": [0.86, 0.86, 5.9, 7.3, 8.3], "optB88-vdW": [0.7, 0.7, 7.6, 8.8, 9.5], "RPBE": [0.08, 0.08, 13.0, 13.1, 13.1], "log10_prefactor": 14.9}]}]}, "competing_reactions": {"fastest_steps_of_each_reactant_and_ligand": {"IrF6*": [{"step": "IrF6* → IrF5* + F*", "values": "as above"}, {"step": "IrF6* + H* → IrF5* + HF*", "note": "Its top is the highest of several saddles.", "rev-vdW-DF2": [-0.64, 0.9, 3.7, 5.2, 6.3], "r²SCAN+rVV10": [-0.58, 1.02, 2.3, 4.1, 5.4], "optB88-vdW": [-0.56, 0.95, 3.1, 4.7, 5.9], "RPBE": [-0.44, 1.21, 0.3, 2.5, 4.0], "bonds_at_the_saddle": "Ir–F 2.13 Å, F–H 1.30 Å", "log10_prefactor": 13.1}, {"step": "IrF6* → IrF6(g)", "rev-vdW-DF2": [2.34, 2.34, -8.3, -4.1, -1.2], "r²SCAN+rVV10": [2.91, 2.91, -14.4, -9.1, -5.5], "optB88-vdW": [2.52, 2.52, -10.2, -5.7, -2.6], "RPBE": [1.21, 1.21, 3.7, 5.8, 7.3], "log10_prefactor": 16.5}], "HI*": [{"step": "HI* → H* + I*, with no saddle by assumption", "values": "as above"}, {"step": "HI* → HI(g)", "values": "as above"}], "H2*": [{"step": "H2* + F* → HF* + H*", "note": "Its lowest proposed path had no saddle. Any further barrier is the height of a pose on that path over the lowest one.", "rev-vdW-DF2": [-0.87, 0.0, 13.0, 13.1, 13.1], "r²SCAN+rVV10": [-0.95, 0.0, 13.0, 13.1, 13.1], "optB88-vdW": [-0.78, 0.0, 13.0, 13.1, 13.1], "RPBE": [-0.93, 0.02, 12.8, 12.9, 13.0], "log10_prefactor": 13.1}, {"step": "H2* → H2(g)", "rev-vdW-DF2": [0.05, 0.05, 11.1, 11.0, 11.0], "r²SCAN+rVV10": [0.06, 0.06, 11.0, 10.9, 10.9], "optB88-vdW": [0.06, 0.06, 11.0, 10.9, 10.9], "RPBE": [-0.02, 0.0, 11.8, 11.6, 11.5], "log10_prefactor": 11.4}, {"step": "H2* → 2 H*", "values": "as above"}]}, "the_precursor_alone": {"about": "One dose and purge of the precursor on the clean face at 400 °C, in rev-vdW-DF2's simulation.", "gases_given_off_less_taken_up_per_nm2": {"IrF6(g)": -7.8, "IrF4(g)": 7.7, "IrF5(g)": 0.0058}, "left_on_each_nm2": {"F*": 16}, "one_of_its_routes": "IrF6(g) → IrF4(g) + 2 F*", "steps": [{"step": "IrF6(g) → IrF6*", "values": "as above"}, {"step": "IrF6* → IrF5* + F*", "values": "as above"}, {"step": "IrF5* → IrF4* + F*", "values": "as above"}, {"step": "IrF4* → IrF4(g)", "rev-vdW-DF2": [2.69, 2.69, -10.9, -6.0, -2.7], "r²SCAN+rVV10": [2.98, 2.98, -13.9, -8.6, -4.8], "optB88-vdW": [2.75, 2.75, -11.5, -6.6, -3.1], "RPBE": [1.31, 1.31, 3.8, 6.1, 7.7], "log10_prefactor": 17.6}]}, "by_thermodynamics": {"about": "Each reactant's most favourable overall reaction by itself or with the film, whatever its rate, among the calculated solids and this network's gases, by rev-vdW-DF2's free energy at 300 °C.", "IrF6": "none", "HI": "none", "H2": "none"}, "decomposition_in_the_gas": {"method": "Single points in Gaussian bases in our DFT code, on PBE0-D3(BJ) structures, for the single steps that a search with the learned potential OrbMol-v2 found likeliest. Saddles have transition-state theory's rates, and bonds that break without one a ceiling, from rejoining at every collision. The rates are for 10 Pa of the vapour in 100 Pa of N2, and are forward ones alone, so less is lost where the products rejoin. Surfaces, chains and routes of several steps aren't counted, and can be far faster. Against 5 measured rates of silanes' and aluminium alkyls' eliminations at high pressure, the rates were off by a mean factor of 18.1 in ωB97M-V, 19.8 in PBE0-D3(BJ) and 86.0 in r²SCAN-D4. As free-energy barriers, in ωB97M-V, 8 differences between them of over 0.2 eV (0.68 on average) were 29% off, and 100% had the right sign. So ωB97M-V missed our pass mark (tenfold, with differences under 50% off and 85% right in sign). No transition metal's rate was checked, nor the slowing at low pressure. These rates aren't in the simulation.", "IrF6": {"fastest_at_400_°C": "IrF6 → IrF5 + F", "log10 of a ceiling on the calculated channels' forward rate per second at 200, 300 and 400 °C": {"ωB97M-V": [-12.5, -7.4, -4.0], "PBE0-D3(BJ)": [-14.9, -9.2, -5.4], "r²SCAN-D4": [-21.1, -14.2, -9.4], "ωB97M(2)": [-13.8, -8.3, -4.7], "CCSD(T)": [-13.4, -8.0, -4.5]}}, "HI": {"fastest_at_400_°C": "HI → H + I", "log10 of a ceiling on the calculated channels' forward rate per second at 200, 300 and 400 °C": {"ωB97M-V": [-24.1, -18.8, -15.0], "PBE0-D3(BJ)": [-24.3, -18.9, -15.1], "r²SCAN-D4": [-24.6, -19.2, -15.3], "ωB97M(2)": [-24.9, -19.4, -15.6], "CCSD(T)": [-25.1, -19.6, -15.7]}}, "H2": {"fastest_at_400_°C": "H2 → 2 H", "log10 of a ceiling on the calculated channels' forward rate per second at 200, 300 and 400 °C": {"ωB97M-V": [-39.8, -31.6, -25.8], "PBE0-D3(BJ)": [-38.0, -30.1, -24.5], "r²SCAN-D4": [-39.4, -31.3, -25.6], "ωB97M(2)": [-39.8, -31.6, -25.8], "CCSD(T)": [-40.2, -31.9, -26.1]}}}}, "simulated_growth": {"about": "Simulated every 25 °C. Growth is the metal's atoms a nm² in the last cycle, and counts from 0.15. It's unlimited, as in chemical vapour deposition, if it's over 30 or if a dose of the precursor by itself still deposits over a quarter as much after 200 to 1,900 s of it, on the shared steps, which lack any traps or routes that this cycle's add. That deposit may then still be changing, by tenfold or more. What one reactant deposits otherwise is named at about that share, and etching is a net loss of the metal. Such rates assume an endless supply of gas. Self-limited growth needn't be saturated, since the cycle may clear the residues that stop a reactant by itself. A window is where growth is self-limited, the metal's share of the deposit is within 9 at.% of the film's, the precursor doesn't go on depositing with its residues, and no foreign solid is named. One is named only if it's favoured at the end of every dose (in unlimited growth, of the precursor's), among the elements and the incomplete set of compounds, nearly all binary, that were calculated. The face also has to hold over one atom a nm² of each of its foreign elements, even if only in whole ligands, so a solid may be favoured within a window too. Of several, the one that gains most for each of its atoms is named, though another may be more stable. All four functionals put every checked deposition from a halide, a carbonyl or RuO4 too far uphill, by about half of its enthalpy's mean size, so a lack of growth, or etching, may be false even where they agree.", "doubt": "IrF4 leaves as fast as its vapour pressure in the model allows at 75 °C in r²SCAN+rVV10; 50 °C in optB88-vdW. That rate is an upper bound, and the pressure can be several powers of ten off, so any etching, onset or end of growth there is unsure. Up to 400 °C the film is etched as IrF4 in only some functionals (350 to 400 °C in RPBE), so that may be their error. Whether the film grows up to 400 °C in rev-vdW-DF2 is reversed if a metal atom can join or leave the film with one halogen, as at a kink.", "rev-vdW-DF2": {"outcomes": {"50 to 475 °C": "no growth of Ir", "500 to 650 °C": "self-limited growth"}, "°C": [100, 150, 200, 250, 300, 350, 400], "Ir in a cycle": [0, 0, 0, 0, 0, 0, 0.0092], "Ir from the precursor alone": [0, 0, 0, 0, 0, 0, 0], "at_400_°C_where_the_cycles_give_no_growth": {"left_on_each_nm2": {"I*": 3.2}, "most_limiting_step": "IrF* → Ir* + F*, in the dose and purge of IrF6. Its barrier on the bare face is 1.38 eV. Made ten times faster both ways, it raises the growth a few cycles later from 0.0092 to 0.07, the most of 14 tried that pile up no residue. Over the last 20 of 200 more cycles the mean growth is 0.07 with that haste, and 0.0092 without. It makes a bare adatom, which real growth may not need."}}, "r²SCAN+rVV10": {"outcomes": {"50 to 525 °C": "no growth of Ir", "550 to 650 °C": "self-limited growth"}, "°C": [100, 150, 200, 250, 300, 350, 400], "Ir in a cycle": [0, 0, 0, 0, 0, 0, 0], "Ir from the precursor alone": [0, 0, 0, 0, 0, 0, 0], "at_400_°C_where_the_cycles_give_no_growth": {"left_on_each_nm2": {"I*": 3.9}, "most_limiting_step": "IrF* → Ir* + F*, in the dose and purge of IrF6. Its barrier on the bare face is 1.44 eV. Made ten times faster both ways, it raises the growth a few cycles later from 0.0027 to 0.02, the most of 13 tried that pile up no residue. Over the last 20 of 200 more cycles the mean growth is 0.02 with that haste, and 0.0027 without. It makes a bare adatom, which real growth may not need."}}, "optB88-vdW": {"outcomes": {"50 to 450 °C": "no growth of Ir", "475 to 650 °C": "self-limited growth"}, "°C": [100, 150, 200, 250, 300, 350, 400], "Ir in a cycle": [0, 0, 0, 0, 0, 0, 0.029], "Ir from the precursor alone": [0, 0, 0, 0, 0, 0, 0], "at_400_°C_where_the_cycles_give_no_growth": {"left_on_each_nm2": {"I*": 3.0}, "most_limiting_step": "IrF* → Ir* + F*, in the dose and purge of IrF6. Its barrier on the bare face is 1.34 eV. Made ten times faster both ways, it raises the growth a few cycles later from 0.029 to 0.17, the most of 12 tried that pile up no residue. Over the last 20 of 200 more cycles the mean growth is 0.17 with that haste, and 0.029 without. It makes a bare adatom, which real growth may not need."}}, "RPBE": {"outcomes": {"50 to 325 °C": "no growth of Ir", "350 to 650 °C": "etching"}, "°C": [100, 150, 200, 250, 300, 350, 400], "Ir in a cycle": [0, 0, 0, 0, 0, -0.47, -4.3], "Ir from the precursor alone": [0, 0, 0, 0, 0, -0.47, -4.4], "at_325_°C_where_the_cycles_give_no_growth": {"left_on_each_nm2": {"I*": 0.83}}}, "rev-vdW-DF2, if every adsorbate crowds every other": {"50 to 475 °C": "no growth of Ir", "500 to 650 °C": "self-limited growth"}, "rev-vdW-DF2, if a metal atom can join or leave the film with one halogen, as at a kink": {"50 to 200 °C": "self-limited growth", "225 to 650 °C": "etching"}}, "one_simulated_cycle": {"about": "Cycle 3 of rev-vdW-DF2's simulation at 500 °C, on each nm². Only the largest amounts are given.", "doses": [{"dose": "IrF6", "gases_given_off_less_taken_up": {"IrF6(g)": -7.3, "IrF4(g)": 7.1, "IrF5(g)": 0.011, "F(g)": 0.0078}, "left_after_its_purge": {"F*": 16, "I*": 1.2}}, {"dose": "HI", "gases_given_off_less_taken_up": {"HI(g)": -600000, "H2(g)": 300000, "I2(g)": 300000, "I(g)": 680, "HF(g)": 16}, "left_after_its_purge": {"I*": 4.3}}, {"dose": "H2", "gases_given_off_less_taken_up": {"HI(g)": 3.1, "H2(g)": -1.6}, "left_after_its_purge": {"I*": 1.2}}]}, "simulated_window_up_to_400_°C": {"rev-vdW-DF2": "none", "r²SCAN+rVV10": "none", "optB88-vdW": "none", "RPBE": "none", "agreement": "No functional has one.", "rev-vdW-DF2, if every adsorbate crowds every other": "none", "rev-vdW-DF2, if a metal atom can join or leave the film with one halogen, as at a kink": "50 to 200 °C"}}